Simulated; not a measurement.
{"formula": "SrAuAl", "space_group": "P6_3/mmc", "property": "orbital make-up of the electronic states", "method": {"name": "r²SCAN, with Löwdin's projections of the states", "program": "our DFT code", "known_error": "In our tests on 61 crystals, our DFT code and VASP agreed within 0.05 eV on a centre and 1 point on a share nine times in ten, but another choice of orbitals often changes a share by 10 to 60% of itself, and typically moves a centre by 0.1 eV, or by 0.3 for an early metal's d and 0.7 for a metal's p."}, "notes": ["Our DFT code projects the states on free atoms' orbitals, made orthogonal by Löwdin's method, and our own script averages over energy, so counts and shares are approximate.", "A shell's centre is the mean energy of the middle 80% of its filled states, over all its element's atoms, and its marks are the means around their 10% and 90% points. Its count includes its share of the bonds, so a formally empty shell has one too.", "Energies are from the Fermi level, and states are counted down to −12 eV, or −17 for Al 3p. A shell may have gaps between its marks, so its centre is a mean and needn't be a level. Weight in a distant band can pull a mark far out, and the centre too.", "Densities of states are of both spins, and are converged to about 5%, except beside narrow peaks and in dips. Those at the Fermi level are averaged over about 0.1 eV, so beside a steep edge they take in its tail.", "The rest of the states lies in shells that aren't named, such as most elements' outer s, or in no orbital, as between the atoms. Most metals' empty p shells aren't projected on, so their neighbours' counts and shares take in part of that weight.", "The empty d shell of Sr is projected on for the shares, and not for the counts.", "The d shell of Sr is wide enough to take in part of the neighbours' states, so its weight at the Fermi level can be too high.", "These states are calculated without spin–orbit coupling, which would split Au 5d."], "caution": "The crystal's structure or ground state is in some doubt; see the notes after the results.", "structure": {"cell": {"a": 4.476, "c": 9.007}, "sites": [["Sr", "2a", 0, 0, 0], ["Au", "2c", "1/3", "2/3", 0.25], ["Al", "2d", "1/3", "2/3", 0.75]], "relaxed_in": "r²SCAN", "starting_structure": "a calculated one from the Alexandria database"}, "values": {"filled_shells": {"Au 5d": {"electrons_per_atom": 9.7, "centre_eV": -5.02, "lower_mark_eV": -5.8, "upper_mark_eV": -4.4}, "Al 3p": {"electrons_per_atom": 2.7, "centre_eV": -2.09, "lower_mark_eV": -5.4, "upper_mark_eV": -0.2}}, "states_at_the_fermi_level_per_eV_per_atom": 0.64, "mean_states_per_eV_per_atom_in_ranges_from_the_fermi_level": {"−1.5 to 0 eV": 0.48, "−0.3 to 0 eV": 0.64, "0 to 0.3 eV": 0.68, "0 to 1.5 eV": 0.58}, "shares_at_the_fermi_level_percent": {"Al 3p": 56, "Sr 4d": 26, "Au 5d": 5, "the rest": 13}, "states_at_the_fermi_level_per_eV_per_atom_of_its_element": {"Sr 4d": 0.49, "Au 5d": 0.095, "Al 3p": 1.08}}, "ground_state": {"method": "r²SCAN", "program": "our DFT code", "energy_above_hull_meV_per_atom": 61, "magnetic_order": "none"}, "notes_on_the_results": {"notes": ["Within 1.5 eV of the Fermi level the density of states, per eV and atom and averaged over about 0.1 eV, is highest (0.87) at +0.45 eV. It stays above half of that from −1.08 to +0.68 eV. Within 1.5 eV of the Fermi level it is lowest (0.26) at the lower end of that range.", "The remaining notes are on the crystal's structure and ground state.", "The crystal lies 61 meV per atom above another structure of this formula, one from Alexandria in space group P2_13."]}, "run_times": {"this_property": ["Our DFT code, r²SCAN single point with density of states, 2 runs (6 atoms, 324 k-points, 2,312-point k-mesh for the density of states): 45 to 46 s each on 4 vCPUs (Intel Xeon).", "Of these, the runs added for the analysis of the shells (methods run: r²SCAN) used 3.0 vCPU-minutes.", "Of these, the runs added for the analysis of the Fermi level (methods run: r²SCAN) used 3.1 vCPU-minutes.", "A calculation may also rest on runs that weren't added for it."]}}